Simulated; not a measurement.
{"material": "La₂Ni₃ on InGaP₂(001)", "family": "metallic compounds on III–V and II–VI semiconductors", "design": {"semiconductor": "InGaP2", "face": "(001)", "contact": "La2Ni3"}, "name": "La₂Ni₃ on InGaP₂(001)", "semiconductor": "InGaP2", "semiconductor_face": "(001)", "contact": "La2Ni3", "contact_structure": "relaxed from COD 1540869", "contact_space_group": "Cmce", "spin": "none, so any magnetic order is left out", "terminating_element": null, "segregated_element": null, "method": "Periodic cells of alternating semiconductor and contact, each with two interfaces and its own orientation of the contact, which takes the strain. The learned potential PET-MAD chose each cell's endings and arrangement. Our DFT code then relaxed all but the semiconductor's middle in r²SCAN (PAW, 480 eV). A barrier joins r²SCAN's Fermi level to the bulk's HSE06 band edges through the electrostatic potential in that middle, with spin–orbit coupling in the valence edge. It and the interface energy are means of the cell's two interfaces. The interface energy is against the bulk semiconductor and the strained contact, whose strain energy is the learned potential's, at the chemical potentials given, which are in the middle of any range that is left free, and against the pure element for any added atoms. That with no reservoir has each cell at the potentials that favour it least, of those that the two crystals allow with the difference between the two mixed elements held as given. A relaxation has settled once its forces are under 0.12 eV/Å and the next step promises under 0.03 eV, or once they are under 0.35 eV/Å and two steps have gained under 0.03 eV.", "check_against_measurements": {"summary": "This method failed its comparison with measurements on such contacts. Against 47 published barriers of cleanly laid contacts on III–V crystals, nearly all pure metals and two on an antimony-covered face, it was 0.30 eV off (root mean square), and 0.19 eV too low on average. The difference between two contacts on one crystal was 0.22 eV off, which is worse than the 0.17 eV of predicting none, though the difference between two semiconductors under one metal did beat that. These compounds, the ordered alloys and interface energies are unchecked. So these values are this method's, and aren't known to be a real contact's.", "properties": {}}, "notes": ["every interface is clean and at 0 K; the search lets the outer 3 to 4 Å of each crystal mix, which for a reactive metal can take up most or all of the contact, as that may be only 11 Å thick", "the search is short and can miss the lowest arrangement, and the barriers have no image lowering or band bending", "the k-mesh is shifted to leave out the zone's centre, so states at a band's very edge aren't sampled; a negative barrier means that the Fermi level lies in the band, and its size is rough", "VASP supplied the band edges' small steps from the k-mesh to the true extrema, and the spin–orbit shift", "the two mixed elements' chemical potentials differ as the energies of formation of InP and GaP do, or as nearly as the contact allows", "InGaP₂ is an ordered crystal, which stands for the alloy with equal parts"], "caution": "Some of these results are doubtful; see the notes after them.", "electron_barrier_eV": 0.87, "hole_barrier_eV": 0.86, "hse06_band_gap_eV": 1.73, "interface_energy_J_per_m2": -2.22, "interface_energy_with_no_reservoir_J_per_m2": -1.78, "values_are": "means over the cells", "cells_without_a_result": 0, "barrier_standard_error_eV": 0.44, "barrier_standard_error_is": "from the difference between a cell's two interfaces", "chemical_potentials_against_the_elements_eV": {"In": -0.35, "Ga": -0.64, "P": -0.35, "La": -0.34, "Ni": -0.23}, "cells": [{"contact_face": "(111)", "contact_strains_percent": [5.0, -6.9], "area_angstrom2": 48.0, "formula": "Ga12In12La16Ni20P29", "electron_barrier_eV": 0.87, "hole_barrier_eV": 0.86, "interface_energy_J_per_m2": -2.22, "rough_electron_barriers_at_the_semiconductors_upper_and_lower_faces_from_the_field_in_its_middle_eV": [0.43, 1.32], "k_mesh": [6, 4, 1], "largest_force_eV_per_angstrom": 0.08, "relaxation_settled": true, "thickest_mixed_layer_angstrom": 4.2, "contact_atoms": 36, "contact_atoms_over_3.6_angstrom_from_the_semiconductors": 12, "structure_from_the_learned_potential": {"lattice_angstrom": [[4.002, 4.002, 0.0], [-8.004, 4.002, 0.0], [-0.319, -2.363, 40.057]], "species": ["Ni", "Ni", "Ni", "Ni", "P", "Ni", "Ni", "P", "P", "La", "La", "La", "P", "In", "In", "In", "P", "P", "P", "Ga", "Ga", "Ga", "P", "P", "P", "In", "In", "In", "P", "P", "P", "Ga", "Ga", "Ga", "P", "P", "P", "In", "In", "In", "P", "P", "P", "Ga", "Ga", "Ga", "P", "P", "P", "In", "In", "In", "P", "P", "P", "Ga", "Ga", "Ga", "La", "P", "P", "La", "La", "P", "La", "La", "Ni", "Ni", "P", "Ni", "Ni", "Ni", "Ni", "La", "Ni", "La", "La", "Ni", "La", "Ni", "Ni", "Ni", "Ni", "La", "Ni", "La", "La", "Ni", "La"], "cartesian_positions_angstrom": [[-6.479, 6.646, -15.962], [-6.482, 4.344, -15.791], [-0.228, 4.266, -15.361], [-2.229, 5.926, -14.988], [-2.33, 3.774, -14.858], [-4.365, 4.598, -14.645], [-4.315, 7.217, -14.556], [1.673, 3.942, -14.136], [-2.228, 7.736, -13.697], [-0.142, 1.953, -12.979], [-0.028, 5.923, -12.835], [-4.029, 5.726, -12.229], [-1.927, 3.787, -11.426], [1.757, 2.35, -9.966], [-1.85, 6.171, -9.88], [-1.952, 1.606, -9.852], [-4.048, 6.013, -8.497], [0.06, 5.98, -8.277], [-0.034, 2.022, -8.227], [-3.998, 4.048, -7.08], [0.031, -0.038, -7.05], [-0.024, 4.015, -6.94], [-5.985, 3.994, -5.73], [2.03, 3.992, -5.709], [-2.039, 4.018, -5.697], [-2.001, 6.003, -4.164], [2.001, 2.001, -4.164], [-2.001, 2.001, -4.164], [-4.002, 2.001, -2.616], [-4.002, 6.003, -2.616], [0.0, 2.001, -2.616], [-4.002, 4.002, -1.308], [0.0, 0.0, -1.308], [0.0, 4.002, -1.308], [-6.003, 4.002, 0.0], [2.001, 4.002, 0.0], [-2.001, 4.002, 0.0], [-2.001, 6.003, 1.549], [2.001, 2.001, 1.549], [-2.001, 2.001, 1.549], [-4.002, 2.001, 3.098], [-4.002, 6.003, 3.098], [0.0, 2.001, 3.098], [-4.002, 4.002, 4.406], [0.0, 0.0, 4.406], [0.0, 4.002, 4.406], [-6.009, 4.003, 5.715], [2.013, 3.977, 5.693], [-2.007, 4.01, 5.756], [-5.983, 6.002, 7.245], [-2.009, 1.943, 7.24], [-1.997, 6.051, 7.295], [0.019, 5.943, 8.85], [0.025, 2.026, 8.839], [-4.041, 6.033, 8.91], [-3.291, 3.932, 9.947], [-0.734, 3.975, 10.052], [3.681, 4.124, 10.28], [-6.006, 5.954, 11.361], [-4.208, 3.731, 12.133], [-0.134, 3.69, 12.349], [-2.244, 5.812, 12.544], [-2.101, 1.644, 12.862], [-4.73, 7.168, 14.0], [-4.513, 4.206, 14.958], [0.586, 2.909, 15.384], [-3.185, 7.2, 15.528], [-1.254, 0.847, 15.515], [-1.71, 5.399, 15.63], [-2.053, 3.318, 16.174], [0.422, 5.62, 16.225], [-5.396, 3.019, 17.172], [-6.917, 4.89, 17.339], [-4.13, 5.896, 17.814], [-3.339, 3.149, 18.404], [-1.49, 1.082, 18.36], [-0.771, 4.492, 18.83], [1.153, 2.55, 19.126], [-5.814, 3.739, 19.827], [-3.143, 4.963, 20.313], [-4.94, 6.61, 20.572], [-2.865, 2.592, 20.711], [1.344, 4.226, 21.043], [-0.05, 1.476, 21.578], [-3.073, 6.71, 22.033], [-0.978, 4.556, 22.777], [-4.391, 3.991, 22.802], [-2.435, 1.919, 23.003], [2.436, 3.153, 23.601]]}, "structure_relaxed_in_r2scan": {"lattice_angstrom": [[4.002, 4.002, 0.0], [-8.004, 4.002, 0.0], [-0.302, -2.409, 40.108]], "species": ["Ni", "Ni", "Ni", "Ni", "P", "Ni", "Ni", "P", "P", "La", "La", "La", "P", "In", "In", "In", "P", "P", "P", "Ga", "Ga", "Ga", "P", "P", "P", "In", "In", "In", "P", "P", "P", "Ga", "Ga", "Ga", "P", "P", "P", "In", "In", "In", "P", "P", "P", "Ga", "Ga", "Ga", "P", "P", "P", "In", "In", "In", "P", "P", "P", "Ga", "Ga", "Ga", "La", "P", "P", "La", "La", "P", "La", "La", "Ni", "Ni", "P", "Ni", "Ni", "Ni", "Ni", "La", "Ni", "La", "La", "Ni", "La", "Ni", "Ni", "Ni", "Ni", "La", "Ni", "La", "La", "Ni", "La"], "cartesian_positions_angstrom": [[-6.454, 6.64, -16.004], [-6.482, 4.328, -15.797], [-0.222, 4.229, -15.395], [-2.19, 5.922, -15.012], [-2.331, 3.784, -14.852], [-4.381, 4.524, -14.619], [-4.33, 7.171, -14.578], [1.673, 3.925, -14.166], [-2.245, 7.686, -13.687], [-0.104, 1.936, -12.919], [-0.02, 5.866, -12.783], [-4.026, 5.678, -12.179], [-1.926, 3.757, -11.423], [1.742, 2.373, -10.001], [-1.857, 6.172, -9.868], [-1.948, 1.62, -9.831], [-4.061, 6.029, -8.484], [0.056, 5.992, -8.261], [-0.018, 2.031, -8.224], [-4.006, 4.058, -7.08], [0.034, -0.032, -7.046], [-0.035, 4.015, -6.939], [-5.987, 3.999, -5.721], [2.024, 3.997, -5.708], [-2.045, 4.02, -5.695], [-2.001, 6.003, -4.164], [2.001, 2.001, -4.164], [-2.001, 2.001, -4.164], [-4.002, 2.001, -2.616], [-4.002, 6.003, -2.616], [0.0, 2.001, -2.616], [-4.002, 4.002, -1.308], [0.0, 0.0, -1.308], [0.0, 4.002, -1.308], [-6.003, 4.002, 0.0], [2.001, 4.002, 0.0], [-2.001, 4.002, 0.0], [-2.001, 6.003, 1.549], [2.001, 2.001, 1.549], [-2.001, 2.001, 1.549], [-4.002, 2.001, 3.098], [-4.002, 6.003, 3.098], [0.0, 2.001, 3.098], [-4.002, 4.002, 4.406], [0.0, 0.0, 4.406], [0.0, 4.002, 4.406], [-6.012, 4.008, 5.707], [2.013, 3.961, 5.691], [-2.01, 4.004, 5.76], [-5.986, 5.99, 7.272], [-2.003, 1.923, 7.236], [-2.013, 6.057, 7.29], [0.011, 5.936, 8.818], [0.006, 1.968, 8.842], [-4.027, 6.038, 8.929], [-3.293, 3.926, 9.904], [-0.721, 3.955, 9.982], [3.806, 4.072, 10.347], [-6.021, 5.963, 11.341], [-4.159, 3.754, 12.121], [-0.158, 3.723, 12.295], [-2.23, 5.868, 12.584], [-2.079, 1.629, 12.774], [-4.783, 7.155, 14.027], [-4.51, 4.241, 14.936], [0.502, 3.012, 15.32], [-3.208, 7.225, 15.526], [-1.249, 0.859, 15.52], [-1.713, 5.44, 15.588], [-2.076, 3.355, 16.148], [0.424, 5.649, 16.234], [-5.415, 3.035, 17.175], [-6.936, 4.917, 17.349], [-4.186, 5.915, 17.797], [-3.344, 3.183, 18.391], [-1.489, 1.14, 18.362], [-0.785, 4.533, 18.861], [1.152, 2.584, 19.143], [-5.803, 3.787, 19.811], [-3.145, 4.968, 20.312], [-4.935, 6.64, 20.6], [-2.825, 2.598, 20.735], [1.314, 4.221, 21.077], [-0.052, 1.428, 21.628], [-3.057, 6.684, 22.067], [-0.995, 4.529, 22.773], [-4.333, 3.946, 22.833], [-2.42, 1.86, 23.044], [2.453, 3.123, 23.671]]}}], "notes_on_the_results": {"notes": ["in cell 1 the two interfaces together are rich in the semiconductor's anions, as the search could choose among a face's endings and add atoms; a real contact with fewer to draw on could have another barrier", "in its cell the two crystals have mixed, so the interface isn't abrupt: the barrier there is that of the mixed layer found, and not of the contact's own crystal and face, and the interface energy includes the heat of that reaction, as far as this thin cell and short search let it go", "the search could add or remove atoms at the chemical potentials given, as if from a reservoir, and the interface energy includes what that gained; had the two crystals been their only source, with pure elements left over or the alloy's proportions shifted, the same cells would give −1.78 J/m², or less if those elements reacted in turn", "along (001) this ordered alloy is a stack of pure planes, and the search tried only three of each face's four endings, so which parent compound's layer meets the contact, and a surplus of up to a plane, may come from that limit or from only a slight preference"]}, "run_times": ["structure search with the learned potential PET-MAD, 2 runs (89 to 215 atoms): 341 to 702 s each on 16 vCPUs (Intel Xeon).", "r²SCAN relaxation in our DFT code (89 atoms): 161 s on 16 vCPUs (AMD EPYC).", "r²SCAN single point in our DFT code (89 atoms): 396 s on 16 vCPUs (AMD EPYC)."]}